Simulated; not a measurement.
{"formula": "Ba2LaIrO6", "space_group": "P4_2/m", "property": "band gap and magnetic moments under pressure", "method": {"name": "r²SCAN, from cells of slightly less and more volume with the shape and atoms relaxed, at 0 K", "program": "dft", "known_error": "In our tests of r²SCAN on nine mostly stiff crystals without moments, the gap's dE/d ln V was on average 1.0 eV from the measured one and its dE/dP 7 meV per GPa, though a soft crystal's error per GPa can be many times that, and those tests say nothing of a magnet's slopes."}, "notes": ["The slopes leave out spin–orbit coupling, which can change them.", "The remaining notes are on the crystal's structure and ground state.", "The crystal's structure is within 0.1 Å of space group I4/m.", "The magnetic orders were compared without spin–orbit coupling, which is strong on Ir, and can change which is lowest.", "r²SCAN can choose the wrong magnetic order, or give one to a crystal that really has none."], "caution": "Some of these results are doubtful; see the notes after them.", "structure": {"cell": {"a": 6.032, "c": 8.661}, "sites": [["Ba", "2e", 0, 0, 0.25], ["Ba", "2f", 0.5, 0.5, 0.25], ["La", "2c", 0, 0.5, 0], ["Ir", "2d", 0, 0.5, 0.5], ["O", "4i", 0, 0.5, 0.2697], ["O", "4j", 0.2347, 0.1948, 0], ["O", "4j", 0.3127, 0.7417, 0]], "relaxed_in": "r²SCAN", "starting_structure": "a calculated one from the Materials Project"}, "values": {"gap_slope_with_pressure_meV_per_GPa": -2.3, "gap_slope_with_log_volume_eV": 0.31, "least_direct_gap_slope_with_log_volume_eV": 0.68, "log_moment_slope_with_log_volume": 0.18, "hydrostatic_bulk_modulus_GPa": 132}, "ground_state": {"method": "r²SCAN", "program": "dft", "energy_above_hull_meV_per_atom": 0, "band_gap_eV": 0.35, "band_gap_with_spin_orbit_eV": 0.34, "magnetic_order": "antiferromagnetic"}, "notes_on_the_results": {"notes": ["With 1% less and more volume (steps of 0.01 in ln V), and the shape and atoms relaxed, in the same magnetic order, the pressure changes by +1.35 and −1.29 GPa, which is a bulk modulus of 132 GPa. Each 1% of volume changes a by 0.36% and c by 0.28%.", "The r²SCAN gap changes by −3 meV when squeezed and by +3 meV when stretched, so dE/d ln V is 0.31 eV and dE/dP is −2.3 meV per GPa.", "The least direct gap changes by −7 meV when squeezed and by +7 meV when stretched, so its dE/d ln V is 0.68 eV and its dE/dP is −5.1 meV per GPa.", "The integral of the spin density's size, which is 0.20 μB per atom, changes by −0.18% when squeezed and by +0.18% when stretched, so d ln m/d ln V is 0.18.", "A slope of under 1 eV in the volume is within the method's error, so even its sign is unsure.", "The remaining notes are on the crystal's structure and ground state.", "The crystal's relaxation began in space group P2_1/c with 20 atoms in the primitive cell, and ended within 0.03 Å of the higher symmetry of space group P4_2/m.", "The ground state's band edges weren't searched for again with spin–orbit coupling, so its gap with that may be too wide.", "Without a U, the gap in r²SCAN of a compound with moments on an open d shell can be several times too narrow.", "By the formula's charges, its Ir has four 5d electrons, and in an octahedron spin–orbit coupling usually leaves such an ion with no moment (J = 0). So the real crystal may well have no moments on Ir, and no order of them. In our tests K₂OsBr₆ and Ba₂YIrO₆ kept their moments even with the coupling, though both are really non-magnetic (Warzanowski et al., doi:10.1103/PhysRevB.108.125120, 2023; and Hammerath et al., arXiv:1707.06027, 2017)."]}, "run_times": {"this_property": ["r²SCAN relaxation in a fixed cell, 9 runs (40 atoms, 54 k-points, spin-polarised): from 53 s (1 step) to 2.9 min (6 steps) on 16 vCPUs (AMD EPYC), summing to 19 min.", "r²SCAN single point with band energies, 3 runs (40 atoms, 54 k-points, bands at 62 k-points, spin-polarised): 81 s to 1.7 min each on 16 vCPUs (AMD EPYC), summing to 4.6 min.", "Together these used 6.3 vCPU-hours."]}}